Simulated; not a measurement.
{"series": "Exchange of hydroxide, oxide or water for C₂H₂O₄, to give Ti(IV) with 1 × oxalate, at a net charge of q", "what_changes": "the net charge q, by protons", "about": "These values are gathered from the members' own records, and the series may have further members that aren't given here. A pair of members is compared in the methods that have both. The methods disagree on it if two put it in opposite orders, each by more than any stated margin, and it's otherwise too close to tell if one is within that margin. Signs are counted likewise. A percentage is null where the mean size is within the margin. Agreement between methods doesn't show that they're right.", "quantities": [{"quantity": "log₁₀ K of exchange, with 12 outer waters", "methods_and_checks": ["Single points in def2-TZVPD and SMD water, with any CCSD(T) in a local approximation (DLPNO) and near its basis limit, on B3LYP-D4's structures and vibrations of the lowest forms that a learned potential proposed, at 25 °C. Any CCSD(T) has ωB97M-V's outer waters. All methods share their arrangements, which scatter by about 6 kJ/mol a solute, so small differences between members may be chance. We found too few measured constants of this sort to check it. As a rough guide, this is the check of our binding constants. Against 553 binding constants that were measured, or follow from measured constants, ωB97M-V's values with 12 outer waters were 2.5 powers of ten off on average (50% of their mean size), with a mean error of +1.8.", "The local approximation can err more for a metal's oxo ions than for other species. On seven such reactions it was within 0.04 eV of canonical CCSD(T) for four, and off by 1.0, 2.2 and 2.3 powers of ten for the rest, the last being for HMnO₄'s pKa with no outer waters, which it puts at −2.0 against the canonical −4.3 (about 50% off)."], "members": [{"member": "q = +2", "note": "[TiO(H₂O)₅]²⁺ + C₂H₂O₄ ⇌ [TiO(C₂H₂O₄)(H₂O)₄]²⁺ + H₂O. Its record lists a doubt.", "ωB97M-V": 2.1, "PBE0-D3(BJ)": 1.9, "r²SCAN-D4": 2.3}, {"member": "q = 0", "note": "[Ti(OH)₄(H₂O)₂] + C₂H₂O₄ ⇌ [Ti(C₂O₄)(OH)₂(H₂O)₂] + 2 H₂O.", "ωB97M-V": 12.3, "PBE0-D3(BJ)": 13.7, "r²SCAN-D4": 11.4, "CCSD(T)": 14.3}, {"member": "q = −2", "note": "[TiO(OH)₄]²⁻ + C₂H₂O₄ ⇌ [TiO(C₂O₄)(OH)₂]²⁻ + 2 H₂O.", "ωB97M-V": 17.4, "PBE0-D3(BJ)": 18.5, "r²SCAN-D4": 16.3, "CCSD(T)": 18.0}]}, {"quantity": "log₁₀ K of exchange, with no outer waters", "methods_and_checks": ["Single points in def2-TZVPD and SMD water, with any CCSD(T) in a local approximation (DLPNO) and near its basis limit, on B3LYP-D4's structures and vibrations of the lowest forms that a learned potential proposed, at 25 °C. Each species' form was chosen by ωB97M-V, allowing for outer waters, and so needn't be its lowest without them, or in another method. We found too few measured constants of this sort to check it. As a rough guide, this is the check of our binding constants. Against 553 binding constants that were measured, or follow from measured constants, ωB97M-V's values with no outer waters were 9.3 powers of ten off on average (185% of their mean size), with a mean error of +9.3.", "The local approximation can err more for a metal's oxo ions than for other species. On seven such reactions it was within 0.04 eV of canonical CCSD(T) for four, and off by 1.0, 2.2 and 2.3 powers of ten for the rest, the last being for HMnO₄'s pKa with no outer waters, which it puts at −2.0 against the canonical −4.3 (about 50% off)."], "members": [{"member": "q = +2", "note": "[TiO(H₂O)₅]²⁺ + C₂H₂O₄ ⇌ [TiO(C₂H₂O₄)(H₂O)₄]²⁺ + H₂O. Its record lists a doubt.", "ωB97M-V": -4.3, "PBE0-D3(BJ)": -3.8, "r²SCAN-D4": -4.0, "LC-ωPBE-D3(BJ)": -4.1}, {"member": "q = 0", "note": "[Ti(OH)₄(H₂O)₂] + C₂H₂O₄ ⇌ [Ti(C₂O₄)(OH)₂(H₂O)₂] + 2 H₂O.", "ωB97M-V": 13.8, "PBE0-D3(BJ)": 14.3, "r²SCAN-D4": 13.8, "LC-ωPBE-D3(BJ)": 14.8, "CCSD(T)": 15.8}, {"member": "q = −2", "note": "[TiO(OH)₄]²⁻ + C₂H₂O₄ ⇌ [TiO(C₂O₄)(OH)₂]²⁻ + 2 H₂O.", "ωB97M-V": 27.4, "PBE0-D3(BJ)": 28.4, "r²SCAN-D4": 27.5, "LC-ωPBE-D3(BJ)": 28.8, "CCSD(T)": 28.1}]}, {"quantity": "the product's shortest bond from the centre to that ligand, in Å", "methods_and_checks": ["B3LYP-D4 in C-PCM water, with no outer waters. Each species' form was chosen by ωB97M-V, allowing for outer waters, and so needn't be its lowest without them, or in another method."], "members": [{"member": "q = +2", "note": "In [TiO(C₂H₂O₄)(H₂O)₄]²⁺.", "B3LYP-D4": 2.446}, {"member": "q = 0", "note": "In [Ti(C₂O₄)(OH)₂(H₂O)₂].", "B3LYP-D4": 1.983}, {"member": "q = −2", "note": "In [TiO(C₂O₄)(OH)₂]²⁻.", "B3LYP-D4": 2.105}]}]}